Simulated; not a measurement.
{"formula": "Er6Cu16Al7", "space_group": "Fm-3m", "property": "shifts of the vibrations at Γ with pressure", "method": {"name": "harmonic modes at Γ, from force constants by perturbation theory in r²SCAN, in cells with 2% less and more volume, with the shape and atoms relaxed", "program": "Our DFT code, with our own scripts for the modes and their slopes", "known_error": "In our only test on a metal, Sb, the slope was nearly twice the measured one, while in 14 insulators without moments, half of 62 measured slopes, all under 10 cm⁻¹ per GPa, were met within 0.4."}, "notes": ["A Grüneisen parameter is −d ln ν/d ln V, and a slope is that times the frequency over the bulk modulus, both at zero pressure and 0 K.", "In our tests, two codes' Grüneisen parameters differed by up to 0.15 for lines above 170 cm⁻¹, and mostly by up to 0.4 for those from 90 to 150, and none under 90 was compared. For a line near 90 cm⁻¹ that pressure softens fast, they were −5.9 and −4.4.", "In our tests on 20 non-magnetic metals in r²SCAN, 1.5 times the k-points along each axis changed the highest line's Grüneisen parameter by 3% or less in 18, and by 10 and 14% in the other two.", "The k-points can move a metal's low modes far: in our tests a denser mesh raised one by half in one metal, and made a large imaginary one real in another.", "Our tests of these vibrations against measurement had no crystal with a partly filled 4f shell in the core.", "The remaining notes are on the crystal's structure and ground state.", "Er is calculated as trivalent, with its 4f electrons held in the core, so their moment and levels are left out. Its PAW file is pslibrary's, regenerated with an added f projector that was set by agreement with VASP."], "caution": "Some of these results are doubtful; see the notes after them.", "values": {"highest_mode_slope_cm-1_per_GPa": 5.4, "highest_mode_gruneisen_parameter": 1.71, "least_gruneisen_parameter_of_modes_from_50_cm-1": null, "modes": [{"frequency_cm-1": 62, "symmetry": "Eg", "allowed_in": "Raman", "gruneisen_parameter": 1.1, "slope_cm-1_per_GPa": 0.7, "kinetic_energy_and_motion": "Er 80%, Cu 20%"}, {"frequency_cm-1": 79, "symmetry": "A1g", "allowed_in": "Raman", "gruneisen_parameter": null, "slope_cm-1_per_GPa": null, "kinetic_energy_and_motion": "Er 93%"}, {"frequency_cm-1": 85, "symmetry": "T2u", "allowed_in": "neither Raman nor infrared", "gruneisen_parameter": 1.7, "slope_cm-1_per_GPa": 1.3, "kinetic_energy_and_motion": "Er 77%, Cu 18%"}, {"frequency_cm-1": 92, "symmetry": "T1u", "allowed_in": "infrared", "gruneisen_parameter": 1.7, "slope_cm-1_per_GPa": 1.5, "kinetic_energy_and_motion": "Er 64%, Cu 31%"}, {"frequency_cm-1": 102, "symmetry": "T1g", "allowed_in": "neither Raman nor infrared", "gruneisen_parameter": 1.3, "slope_cm-1_per_GPa": 1.3, "kinetic_energy_and_motion": "Er 84%, Cu 16%"}, {"frequency_cm-1": 107, "symmetry": "T2g", "allowed_in": "Raman", "gruneisen_parameter": 1.7, "slope_cm-1_per_GPa": 1.7, "kinetic_energy_and_motion": "Er 56%, Cu 44%"}, {"frequency_cm-1": 115, "symmetry": "T1u", "allowed_in": "infrared", "gruneisen_parameter": 1.6, "slope_cm-1_per_GPa": 1.8, "kinetic_energy_and_motion": "Er 55%, Cu 38%"}, {"frequency_cm-1": 119, "symmetry": "T2u", "allowed_in": "neither Raman nor infrared", "gruneisen_parameter": 1.2, "slope_cm-1_per_GPa": 1.3, "kinetic_energy_and_motion": "Cu 76%, Er 16%"}, {"frequency_cm-1": 120, "symmetry": "Eu", "allowed_in": "neither Raman nor infrared", "gruneisen_parameter": 1.6, "slope_cm-1_per_GPa": 1.8, "kinetic_energy_and_motion": "Cu 81%, Al 19%"}, {"frequency_cm-1": 123, "symmetry": "T1u", "allowed_in": "infrared", "gruneisen_parameter": 1.7, "slope_cm-1_per_GPa": 2.0, "kinetic_energy_and_motion": "Cu 79%"}, {"frequency_cm-1": 130, "symmetry": "T2g", "allowed_in": "Raman", "gruneisen_parameter": 2.1, "slope_cm-1_per_GPa": 2.6, "kinetic_energy_and_motion": "Cu 78%, Er 22%"}, {"frequency_cm-1": 133, "symmetry": "T2g", "allowed_in": "Raman", "gruneisen_parameter": 2.6, "slope_cm-1_per_GPa": 3.2, "kinetic_energy_and_motion": "Cu 95%"}, {"frequency_cm-1": 138, "symmetry": "Eg", "allowed_in": "Raman", "gruneisen_parameter": 1.6, "slope_cm-1_per_GPa": 2.0, "kinetic_energy_and_motion": "Cu 80%, Er 20%"}, {"frequency_cm-1": 139, "symmetry": "T1g", "allowed_in": "neither Raman nor infrared", "gruneisen_parameter": 1.3, "slope_cm-1_per_GPa": 1.6, "kinetic_energy_and_motion": "Cu 89%"}, {"frequency_cm-1": 142, "symmetry": "Eu", "allowed_in": "neither Raman nor infrared", "gruneisen_parameter": 1.4, "slope_cm-1_per_GPa": 1.9, "kinetic_energy_and_motion": "Cu 99%"}, {"frequency_cm-1": 144, "symmetry": "T1u", "allowed_in": "infrared", "gruneisen_parameter": 1.4, "slope_cm-1_per_GPa": 2.0, "kinetic_energy_and_motion": "Cu 84%"}, {"frequency_cm-1": 145, "symmetry": "A1g", "allowed_in": "Raman", "gruneisen_parameter": 2.7, "slope_cm-1_per_GPa": 3.7, "kinetic_energy_and_motion": "Cu 93%"}, {"frequency_cm-1": 146, "symmetry": "T2g", "allowed_in": "Raman", "gruneisen_parameter": 1.5, "slope_cm-1_per_GPa": 2.0, "kinetic_energy_and_motion": "Cu 83%, Er 17%"}, {"frequency_cm-1": 154, "symmetry": "A2u", "allowed_in": "neither Raman nor infrared", "gruneisen_parameter": 2.2, "slope_cm-1_per_GPa": 3.2, "kinetic_energy_and_motion": "Cu 100%"}, {"frequency_cm-1": 158, "symmetry": "T1u", "allowed_in": "infrared", "gruneisen_parameter": 1.7, "slope_cm-1_per_GPa": 2.5, "kinetic_energy_and_motion": "Cu 87%"}, {"frequency_cm-1": 161, "symmetry": "T2u", "allowed_in": "neither Raman nor infrared", "gruneisen_parameter": 1.4, "slope_cm-1_per_GPa": 2.1, "kinetic_energy_and_motion": "Cu 90%"}, {"frequency_cm-1": 172, "symmetry": "T1g", "allowed_in": "neither Raman nor infrared", "gruneisen_parameter": 1.75, "slope_cm-1_per_GPa": 2.8, "kinetic_energy_and_motion": "Cu 94%"}, {"frequency_cm-1": 178, "symmetry": "A2u", "allowed_in": "neither Raman nor infrared", "gruneisen_parameter": 2.49, "slope_cm-1_per_GPa": 4.2, "kinetic_energy_and_motion": "Cu 100%"}, {"frequency_cm-1": 181, "symmetry": "A1g", "allowed_in": "Raman", "gruneisen_parameter": 2.61, "slope_cm-1_per_GPa": 4.5, "kinetic_energy_and_motion": "Cu 100%"}, {"frequency_cm-1": 189, "symmetry": "Eg", "allowed_in": "Raman", "gruneisen_parameter": 1.88, "slope_cm-1_per_GPa": 3.3, "kinetic_energy_and_motion": "Cu 100%"}, {"frequency_cm-1": 193, "symmetry": "T2g", "allowed_in": "Raman", "gruneisen_parameter": 2.0, "slope_cm-1_per_GPa": 3.6, "kinetic_energy_and_motion": "Cu 100%"}, {"frequency_cm-1": 267, "symmetry": "T2u", "allowed_in": "neither Raman nor infrared", "gruneisen_parameter": 1.28, "slope_cm-1_per_GPa": 3.2, "kinetic_energy_and_motion": "Al 92%"}, {"frequency_cm-1": 267, "symmetry": "T1u", "allowed_in": "infrared", "gruneisen_parameter": 1.19, "slope_cm-1_per_GPa": 3.0, "kinetic_energy_and_motion": "Al 94%"}, {"frequency_cm-1": 272, "symmetry": "T1u", "allowed_in": "infrared", "gruneisen_parameter": 2.45, "slope_cm-1_per_GPa": 6.2, "kinetic_energy_and_motion": "Al 86%"}, {"frequency_cm-1": 292, "symmetry": "T2u", "allowed_in": "neither Raman nor infrared", "gruneisen_parameter": 1.45, "slope_cm-1_per_GPa": 4.0, "kinetic_energy_and_motion": "Al 86%"}, {"frequency_cm-1": 297, "symmetry": "T1u", "allowed_in": "infrared", "gruneisen_parameter": 1.41, "slope_cm-1_per_GPa": 3.9, "kinetic_energy_and_motion": "Al 94%"}, {"frequency_cm-1": 328, "symmetry": "A2u", "allowed_in": "neither Raman nor infrared", "gruneisen_parameter": 1.56, "slope_cm-1_per_GPa": 4.8, "kinetic_energy_and_motion": "Al 100%"}, {"frequency_cm-1": 338, "symmetry": "Eu", "allowed_in": "neither Raman nor infrared", "gruneisen_parameter": 1.78, "slope_cm-1_per_GPa": 5.7, "kinetic_energy_and_motion": "Al 80%, Cu 20%"}, {"frequency_cm-1": 338, "symmetry": "T1u", "allowed_in": "infrared", "gruneisen_parameter": 1.71, "slope_cm-1_per_GPa": 5.4, "kinetic_energy_and_motion": "Al 84%, Cu 16%"}], "bulk_modulus_GPa": 106}, "structure": {"cell": {"a": 12.169}, "sites": [["Er", "24e", 0.2873, 0, 0], ["Cu", "32f", 0.122, 0.122, 0.122], ["Cu", "32f", 0.3267, 0.3267, 0.3267], ["Al", "4a", 0, 0, 0], ["Al", "24d", 0, 0.25, 0.25]], "relaxed_in": "r²SCAN", "starting_structure": "a calculated one from the Materials Project"}, "ground_state": {"method": "r²SCAN", "program": "our DFT code", "energy_above_hull_meV_per_atom": 0, "magnetic_order_without_4f_moments": "none"}, "notes_on_the_results": {"notes": ["The line at 79 cm⁻¹ moves too unevenly on the two sides to have a single slope. Squeezing and stretching give Grüneisen parameters of 4.15 and 1.87. Any other figure for such a line is the mean of the two sides', and counts as no value.", "If it's really a metal, free electrons largely hide the infrared lines.", "A separate calculation of its harmonic spectrum, by frozen waves, found no imaginary mode at its own wavevectors."]}, "run_times": {"this_property": ["Our DFT code, r²SCAN relaxation in a fixed cell, 3 runs (29 atoms, 6×6×6 k-mesh): from 50 s to 75 s (both of those: 3 steps) on 16 vCPUs (Intel Xeon), summing to 3.2 min.", "Our DFT code, r²SCAN DFPT Γ-point phonons with their ground state, 3 runs (29 atoms, 6×6×6 k-mesh): 1.8 to 2.4 h each on 16 vCPUs (Intel Xeon), summing to 6.5 h.", "Together these used 105 vCPU-hours."]}}